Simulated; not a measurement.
{"property": "binding of a point defect to a dislocation", "host": "GaP", "host_structure": "zinc-blende", "dislocation": "perfect screw dislocation", "burgers_vector": "1/2⟨110⟩, 3.86 Å long", "line": "⟨110⟩", "form": "glide set, reconstructed with a double period, which in r²SCAN lies 0.04 eV/Å above the lowest form found", "defect": "Si in place of P", "series": ["Substitutes for P, and its vacancy, at the perfect screw dislocation (glide set) in GaP, by defect", "Si in place of P at the dislocations of GaP, by dislocation"], "definition": "The defect's energy in the perfect crystal less that at its best place found at the core, each over the same cell without it, so that a positive value means attraction. The defect is defined by the atoms added and removed, and may take any shape. The main value has the Fermi level at the middle of each method's own gap, and on each side the charge that HSE06 makes stable there, among those found. The cores' own bands keep their filling.", "cell": "A periodic cell of 576 atoms, 15.4 Å long along the line, has two straight dislocations of opposite sign. Each lies 19 Å from the nearest other, and the cell was strained to cancel its mean stress, except along the line. They were begun undissociated, and the cell is too small for widely split partials. One dislocation takes the defect.", "method": "Plane-wave PAW DFT in our DFT code, at 0 K, with no vibrations or spin–orbit coupling. Every run has a cutoff of 330 eV (the middle of its fade, and below the program's default for many elements) and Gaussian smearing of 0.01 eV. r²SCAN relaxed the structures, at its own lattice. The values in HSE06 and a dielectric-dependent r²SCAN hybrid (10.7% exact exchange, which is 1/ε∞ in r²SCAN) are single points on those. Each supercell's energy follows our DFT code's search for lower electronic states, magnetic ones included. The reference is a perfect supercell of 576 atoms with the same length along the line. Forces are under 0.02 eV/Å, at the k-point (¼, ¼, ¼). Charged cells have Kumagai and Oba's correction, with r²SCAN's static permittivity (a mean of 11.4), and the two cells are aligned by the potential at the atoms farthest from the cores. A charge counts only where our own test finds its carriers bound to the defect, and not spread through the cell or along a core. A carrier that only a hybrid's own relaxation would trap is missed.", "search": "At the core the learned potential PET-MAD made 63 relaxations, from unlike sites and from random leaps. At each charge of the main search another learned potential relaxed 43 starts. DFT relaxed 22 structures: the lowest of those and some sites picked for their strain or bonding, and at other charges its own lowest and some with a bond opened. The perfect crystal was searched likewise, with 3 in DFT.", "known_errors": "This kind of calculation missed its small check against measurements. In Si, r²SCAN binds neutral O 44% and neutral B 90% more strongly than measured, and neutral Au 53% more weakly, though measurements average over sites. A weaker check of sites, mostly against images of nitride alloys, passed with 9 of 10: in eight cases in GaN, AlN and diamond (four from one experiment) r²SCAN puts the solute on the observed side of the core, as its size alone would, and in GaN it picks the dislocation that gathers more Al, but not the one that gathers more Mg. Binding energies in other hosts, and the charge levels, are unchecked. In 15 repeats, a cell with 1.8 times the atoms changed r²SCAN's binding by 0.025 eV (3%) on average, and by up to 0.08 eV (20%) for a charged dopant in GaAs. In 5, a longer line changed it by 0.016 eV (1%) on average. In 29 random cases, two searches from different seeds, one twice as wide and neither with exchanges of atoms, gave main values within 0.05 eV in 25. For a vacancy and an interstitial in SiC they differed by 0.6 and 0.7 eV (19 and 66%). In 6 cases the energy at some charge differed by over 0.1 eV, so the other charges and the levels are less sure. On 67 bindings in 14 semiconductors, r²SCAN in VASP differed by 0.024 eV (2%) on average, and at most by 0.18 eV (43%), for Cu in InP. That leaves out five in which VASP ended in another spin state, and those in which it gave no value. In 58 tests of r²SCAN, PBEsol and RPBE on small cells, these settings gave forces within 0.5% of those at 600 eV with the default cores.", "charge": {"at_the_core": -1, "in_the_perfect_crystal": -1}, "binding_energy_eV": {"r²SCAN": 0.73, "HSE06": 0.76, "dielectric-dependent r²SCAN hybrid": 0.76}, "agreement": "All find attraction. They span 0.03 eV, or 4% of their mean size.", "by_charge": {"+3": {"r²SCAN at the core": "1 P + 3 Ga at 2.31–2.46 Å, 0.0 μB, but not stable while the clean core is neutral, so the core itself may hold these carriers", "r²SCAN in the perfect crystal": "not calculated"}, "+2": {"r²SCAN at the core": "3 Ga + 1 P at 2.32–2.45 Å, 1.0 μB, but not stable while the clean core is neutral, so the core itself may hold these carriers", "r²SCAN in the perfect crystal": "not calculated"}, "+1": {"r²SCAN at the core": "3 Ga + 1 P at 2.30–2.45 Å, 0.0 μB", "r²SCAN in the perfect crystal": "leaves holes in a band"}, "0": {"r²SCAN at the core": "1 P + 3 Ga at 2.33–2.50 Å, 1.0 μB", "r²SCAN in the perfect crystal": "4 Ga at 2.35–2.38 Å, 1.0 μB", "binding_eV": {"r²SCAN": 0.84}}, "−1": {"r²SCAN at the core": "3 Ga + 1 P at 2.34–2.42 Å, 0.0 μB", "r²SCAN in the perfect crystal": "4 Ga at 2.35 Å, 0.0 μB", "binding_eV": {"r²SCAN": 0.73, "HSE06": 0.76}}, "−2": {"r²SCAN at the core": "changes the other dislocation's bonds, probably by passing carriers to it", "r²SCAN in the perfect crystal": "not calculated"}}, "charge_levels": {"about": "Transitions between the charges that count, in eV above the perfect crystal's valence edge, so with no shallow, hydrogen-like ones. HSE06 has only the charges that r²SCAN makes stable, or nearly so, in or near its gap, at the core or in the crystal. The core's are given only within the window in which the clean core stays neutral, as judged by the clean array's bands and by opening a bond to trap two carriers. Here it's narrowed by a deeper trap, which separate runs found by relaxing a guest's charged form without the guest.", "r²SCAN": {"crystal's_gap": 1.85, "in_the_perfect_crystal": {"0/−1": 0.08}, "window": [0.16, 1.29], "at_the_core": {"+1/−1": 0.43}, "binding_eV_with_the_Fermi_level_at_the_window's_ends": [1.28, 0.73]}, "HSE06": {"crystal's_gap": 2.23, "in_the_perfect_crystal": {"0/−1": 0.14}, "window": [0.4, 1.68], "at_the_core": {"+1/−1": 0.75}, "binding_eV_with_the_Fermi_level_at_the_window's_ends": [1.45, 0.76]}}, "by_place": {"about": "r²SCAN's binding at each unlike place that it relaxed, with the charge −1 there and in the perfect crystal.", "columns": ["x from the core's middle (Å)", "y", "the clean site's volume (% over the crystal's)", "nearest atoms", "binding (eV)"], "rows": [[0.5, -0.4, 1.3, "3 Ga + 1 P at 2.34–2.42 Å", 0.73], [0.5, -0.4, 1.1, "3 Ga + 1 P at 2.34–2.42 Å", 0.73], [1.5, -3.3, 2.4, "4 Ga at 2.36–2.40 Å", 0.33], [-1.8, -3.3, 3.0, "4 Ga at 2.30–2.46 Å", 0.2], [-9.6, -9.6, 0.1, "4 Ga at 2.35 Å", 0.01, "between the dislocations"], [-1.0, 2.9, 4.9, "4 Ga at 2.34–2.39 Å", 0.0], [3.9, -0.3, -4.0, "4 Ga at 2.30–2.37 Å", -0.05]]}, "structures_in_r²SCAN": {"about": "Of the main states. Atoms are given in Å from the guest, with z along the line, and at the core y normal to {111}. The crystal's nearest neighbours are 2.36 Å apart. A Löwdin charge depends on its basis, and suits only a comparison of the two places.", "clean_core": {"period_ang": 7.71, "in_7.71_ang_of_line": {"rings_of_3_4_5_or_7_atoms": {"5": 4, "7": 8}, "atoms_without_their_four_usual_neighbours": {"Ga bonded to 1 Ga and 3 P": 2, "P bonded to 3 Ga and 1 P": 2}}, "shortest_and_longest_bonds_ang": {"Ga–P": [2.3, 2.52], "P–P": [2.3, 2.3], "Ga–Ga": [2.62, 2.62]}, "least_and_greatest_bond_angle_deg": [91, 127]}, "at_the_core": {"ang_from_the_core's_middle": 0.6, "clean_site's_Voronoi_volume_percent_over_the_crystal's": 1.3, "clean_site's_neighbours": {"Ga": 3, "P": 1}, "electron's_potential_energy_at_the_clean_site_over_the_far_atoms'_eV": -0.54, "nearest_atoms": "3 Ga + 1 P at 2.34–2.42 Å", "ang_off_its_site": 0.02, "host_atoms_that_moved_over_0.3_bonds": 0, "Lowdin_charge_e": 0.06, "moment_added_to_the_cell_muB": 0.0, "charge_correction_eV": 0.06, "atoms": ["Si 0.00 0.00 0.00", "Ga -0.06 -2.32 0.34", "Ga -1.58 1.06 1.37", "P 0.02 0.00 -2.35", "Ga 2.03 0.86 1.00", "P 3.38 0.07 -0.85", "Ga 2.16 0.89 -2.65", "P -1.47 3.34 0.51", "P 1.12 -3.19 -1.48", "P -2.32 -2.97 -0.21", "P -3.73 0.19 1.13", "P 1.02 -2.98 2.40", "Ga -0.06 -2.22 -3.31", "Ga 0.76 4.05 -0.02", "P 1.97 3.20 1.75", "Ga 3.30 -2.28 -1.18", "Ga -1.50 1.11 -3.74"]}, "in_the_perfect_crystal": {"nearest_atoms": "4 Ga at 2.35 Å", "ang_off_its_site": 0.0, "host_atoms_that_moved_over_0.3_bonds": 0, "Lowdin_charge_e": -0.08, "moment_added_to_the_cell_muB": 0.0, "charge_correction_eV": 0.06, "atoms": ["Si 0.00 0.00 0.00", "Ga -1.11 0.78 -1.91", "Ga -1.11 0.78 1.91", "Ga 0.00 -2.35 0.00", "Ga 2.21 0.78 0.00", "P -0.01 0.01 3.87", "P -0.01 0.01 -3.87", "P -2.23 -3.17 0.00", "P -3.35 0.01 -1.94", "P 1.11 -3.17 1.93", "P -3.35 0.01 1.94", "P -1.12 3.16 -1.94", "P 1.11 -3.17 -1.93", "P -1.12 3.16 1.94", "P 2.25 3.16 0.00", "P 3.36 0.01 -1.93", "P 3.36 0.01 1.93"]}}, "run_times": ["r²SCAN relaxation of the host alone in the dipole's cell, with a search for lower electronic states, in our DFT code (576 atoms): 46 s on one H200.", "a search of a defect's sites and shapes, with the learned potential PET-MAD, 2 runs (576 atoms): 202 to 363 s each on 16 vCPUs (AMD EPYC).", "r²SCAN relaxation of the defect in the dipole's cell, with a search for lower electronic states, in our DFT code, 22 runs (576 atoms): 42 to 137 s each on one H100.", "relaxations with a learned potential, and not DFT, 9 runs (576 atoms): 3 to 11 s each on one shared H100.", "r²SCAN relaxation of the host after the guest has left, in the dipole's cell, with a search for lower electronic states, in our DFT code, 4 runs (576 atoms): 51 to 70 s each on one H100.", "HSE06 single point of the defect in the dipole's cell, with a search for lower electronic states, in our DFT code, 3 runs (576 atoms): 87 to 89 s each on one H100.", "HSE06 single point of the host alone in the dipole's cell, with a search for lower electronic states, in our DFT code (576 atoms): 79 s on one H200.", "r²SCAN relaxation of carriers that the clean core traps, in the dipole's cell, with a search for lower electronic states, in our DFT code, 4 runs (576 atoms): 43 to 82 s each on one H200.", "HSE06 single point of carriers that the clean core traps, in the dipole's cell, with a search for lower electronic states, in our DFT code (576 atoms): 101 s on one H100.", "HSE06 single point of carriers that the clean core traps, in the dipole's cell, with a search for lower electronic states, in our DFT code, 2 runs (576 atoms): 78 to 92 s each on one H200.", "dielectric-dependent r²SCAN hybrid single point of the defect in the dipole's cell, with a search for lower electronic states, in our DFT code (576 atoms): 120 s on one H100.", "dielectric-dependent r²SCAN hybrid single point of the host alone in the dipole's cell, with a search for lower electronic states, in our DFT code (576 atoms): 114 s on one H200.", "r²SCAN relaxation of the host alone in the perfect supercell, with a search for lower electronic states, in our DFT code (576 atoms): 35 s on one H200.", "r²SCAN relaxation of the defect in the perfect supercell, with a search for lower electronic states, in our DFT code, 3 runs (576 atoms): 41 to 90 s each on one H100.", "HSE06 single point of the defect in the perfect supercell, with a search for lower electronic states, in our DFT code, 2 runs (576 atoms): 91 to 128 s each on one H100.", "HSE06 single point of the host alone in the perfect supercell, with a search for lower electronic states, in our DFT code (576 atoms): 79 s on one H200.", "dielectric-dependent r²SCAN hybrid single point of the defect in the perfect supercell, with a search for lower electronic states, in our DFT code (576 atoms): 121 s on one H100.", "dielectric-dependent r²SCAN hybrid single point of the host alone in the perfect supercell, with a search for lower electronic states, in our DFT code (576 atoms): 112 s on one H200."]}